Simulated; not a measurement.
{"formula": "GeS", "space_group": "P3m1", "property": "Bader charges", "method": {"name": "r²SCAN+rVV10, with Bader's analysis of the density", "program": "our DFT code", "known_error": "In our tests on over 100 crystals, our DFT code's and VASP's mean charges of an element differed by 0.01 e in the median, and by about 0.3 e at most, in perchlorates, where our DFT code's match a calculation with all the electrons."}, "notes": ["A Bader charge is not an oxidation state: in a salt it's usually smaller, and in an alloy it also counts how the atoms share the space.", "Our own script averages the atoms' charges, and gives any maximum of the density on a bond between two like atoms of a non-metal or metalloid to those atoms."], "caution": "The crystal's structure or ground state is in some doubt; see the notes after the results.", "structure": {"cell": {"a": 3.469, "c": 4.555}, "sites": [["Ge", "1a", 0, 0, 0], ["S", "1b", "1/3", "2/3", 0.2957]], "relaxed_in": "r²SCAN+rVV10", "starting_structure": "a calculated one from the Alexandria database"}, "values": {"mean_charges_e": {"Ge": 0.81, "S": -0.81}, "mean_basin_volumes_Å3": {"Ge": 21.6, "S": 25.9}}, "ground_state": {"method": "r²SCAN+rVV10", "program": "our DFT code", "energy_above_hull_meV_per_atom": 86, "magnetic_order": "none"}, "notes_on_the_results": {"notes": ["The remaining notes are on the crystal's structure and ground state.", "Another structure of this formula, a measured one (COD 2107064) in space group Pnma, lies 66 meV per atom below the crystal.", "At its size, the gap in r²SCAN+rVV10 is typically 20 to 40% too narrow, by our tests, and can be under half the real one."]}, "run_times": {"this_property": ["Our DFT code, r²SCAN+rVV10 single point with Bader charges (2 atoms, 864 k-points): 3 s on 4 vCPUs (AMD EPYC)."]}}